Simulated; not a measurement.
{"formula": "Cu2CdGeTe2Se2", "space_group": "C2", "property": "point defect", "of": {"defect": "Se vacancy"}, "method": {"name": "r²SCAN+rVV10 supercell at one k-point, searched from several starting structures in PBEsol, corrected for its size, and set against HSE06's band edges", "program": "VASP 6.6.1, with our DFT code for the band edges and the permittivity, and pydefect 0.10.1 for the correction", "known_error": "Seven anion vacancies' levels were 0.6 eV from measured ones on average; formation energies were 0.5 eV off for Schottky and Frenkel pairs, nearly all in halides, and a like calculation of neutral oxygen vacancies was 0.8 eV off."}, "notes": ["The remaining notes are on the crystal's structure and ground state.", "The ground state's two gaps alone don't show whether spin–orbit coupling has inverted the bands.", "r²SCAN+rVV10 puts Cu's and Ag's filled d levels too high, so such a compound's gap is typically 0.6 to 1.1 eV too narrow, and can close."], "caution": "Some of these results are doubtful; see the notes after them.", "values": {"host_band_gap_eV": 0.79, "stable_charges": [0], "further_charges_may_be_stable": true, "transition_levels": [], "formation_energy_with_fermi_level_at_valence_band_top_eV": {"0": 1.53}, "formation_energy_with_fermi_level_in_mid_gap_eV": 1.53, "growth_for_these_energies": {"favours_the_defect": "most", "chemical_potentials_from_elements_at_0_K_eV": {"Se": -0.51}, "in_equilibrium_with": ["the phases into which the crystal would decompose, in its place", "elemental Ge", "solid GeTe from Alexandria", "solid Cu₅Ge₂Se₇ (structure by analogy)", "solid Cu₃GeTe₄ (structure by analogy)"]}, "opposite_growth": {"chemical_potentials_from_elements_at_0_K_eV": {"Se": -0.45}, "in_equilibrium_with": ["the phases into which the crystal would decompose, in its place", "solid CdSe from the Materials Project", "solid GeTe from Alexandria", "solid Cu₅Ge₂Se₇ (structure by analogy)", "solid Cu₃GeTe₄ (structure by analogy)", "solid Cd₂GeSe₄ (structure by analogy)"], "adds_to_formation_energy_eV": 0.06}}, "structure": {"cell": {"a": 12.835, "b": 5.953, "c": 5.943, "beta": 116.65}, "sites": [["Cu", "4c", 0.2498, 0, 0.2764], ["Cd", "2a", 0, 0.4912, 0], ["Ge", "2b", 0, 0.0285, 0.5], ["Te", "4c", 0.1401, 0.7749, 0.8708], ["Se", "4c", 0.1336, 0.2421, 0.3976]], "relaxed_in": "r²SCAN+rVV10", "starting_structure": "a calculated one from the Open Quantum Materials Database"}, "ground_state": {"method": "r²SCAN+rVV10", "program": "our DFT code", "energy_above_hull_meV_per_atom": 21, "magnetic_order": "none"}, "notes_on_the_results": {"notes": ["Charges from +2 to 0 were calculated, in a supercell of 48 atoms whose images lie 11.0 Å apart. There, at one mean-value k-point, away from Γ, VASP relaxed six defect structures with PBEsol, and then, with r²SCAN+rVV10, the best at each charge that the defect held. A relaxation stops, often at its first step in the second functional, once it is predicted to gain under 4 meV more in the first or 8 meV in the second, and that gain is counted. One that runs out of steps may have up to 50 meV left. The size correction (after Kumagai and Oba) uses a static permittivity of 12.5 to 13.6 by axis, from our DFT code's perturbation theory with r²SCAN. That functional gives this crystal a direct gap of only 0.20 eV, so the permittivity is a rough one, from a coarse k-mesh that avoids the points of high symmetry.", "Aligned by the mean electrostatic potential, HSE06's valence-band top lies 0.45 eV below r²SCAN+rVV10's, and its conduction-band bottom 0.15 eV above r²SCAN+rVV10's, whose gap is 0.19 eV with the supercell's settings. These values leave out spin–orbit coupling, which narrows the ground state's gap by 0.07 eV. Unless it is said below, a deep level stays put while those edges move, so its depth changes by that edge's shift.", "The defect is neutral at every Fermi level, with no level in the gap.", "At a charge of 0, its 2 nearest Cu (at first 2.40 Å away) move about 0.65 Å outwards, its nearest Ge (at first 2.42 Å away) moves about 0.4 Å inwards, and its nearest Cd (at first 2.66 Å away) moves about 0.55 Å inwards.", "These energies put the crystal 21 meV per atom above its competing phases of other formulas, which is within the functional's error, so it is taken as level with them, which narrows the chemical potentials' range or fixes them.", "No run was made at a negative charge, since the search stops where PBEsol shows no level of the defect's own for more electrons, so such a state isn't ruled out."]}, "run_times": {"this_property": ["Our DFT code, r²SCAN single point, 2 runs (8 atoms): 12 s (48 k-points) and 20 s (200 k-points) on 4 vCPUs (AMD EPYC).", "Our DFT code, r²SCAN single point with band energies (8 atoms, 135 k-points, bands at 179 k-points): 12 s on 16 vCPUs (Intel Xeon).", "Our DFT code, r²SCAN single point with band energies (8 atoms, 135 k-points, bands at 5 k-points): 14 s on 4 vCPUs (AMD EPYC).", "Our DFT code, HSE06 single point with band energies, 2 runs (8 atoms, 75 k-points): 2.1 min (bands at 1 k-point) and 2.5 min (bands at 5 k-points) on 16 vCPUs (AMD EPYC).", "Our DFT code, HSE06 single point (8 atoms, 75 k-points): 99 s on 16 vCPUs (AMD EPYC).", "Our DFT code, r²SCAN single point with band energies (8 atoms, 5×5×5 k-mesh, bands at 4 k-points): 20 s on 4 vCPUs (AMD EPYC).", "Our DFT code, r²SCAN DFPT permittivity and Born charges with their ground state (8 atoms, 42 k-points): 3.2 min on 16 vCPUs (AMD EPYC).", "Our DFT code, r²SCAN DFPT Γ-point phonons with their ground state (8 atoms, 42 k-points): 15 min on 16 vCPUs (AMD EPYC).", "pydefect, finite-size charge corrections, 3 runs: 2 s each on 4 vCPUs (AMD EPYC), summing to 6 s.", "Its runs, timed or not, include those on the perfect crystal, and any on an element, but not those behind its hull of competing phases."]}}